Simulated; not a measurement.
{"formula": "Cs2CePmSe4", "space_group": "P2/m", "property": "refractive index and optical absorption", "method": {"name": "r²SCAN+rVV10 by independent particles, moved to HSE06's gap, without excitons, local fields, phonons or spin–orbit coupling", "program": "our DFT code", "known_error": "We have no test on magnets or with 4f electrons held in the core, and in our tests on 54 other crystals with direct gaps over 1.2 eV, it missed the refractive index measured below the gap by 3% on average."}, "notes": ["Spin–orbit coupling, which is left out, splits a partly filled f shell, and may change the gap and this spectrum markedly.", "The onsets share the error of HSE06's gap. We have no test on such magnets, and in our tests on 44 magnetic insulators of 3d metals HSE06 missed the measured gap by 0.7 eV on average.", "The remaining notes are on the crystal's structure and ground state.", "Pm is calculated as trivalent, with its 4f electrons held in the core, so their moment and levels are left out. Its PAW file is pslibrary's, regenerated with an added f projector that was set by agreement with VASP.", "r²SCAN leaves the 4f electron of trivalent Ce at the Fermi level, which can make an insulator a metal. A partly filled 4f shell has several states in r²SCAN, and a calculation can end in one that is up to 0.1 eV per atom above the lowest.", "r²SCAN+rVV10 can choose the wrong magnetic order, or give one to a crystal that really has none."], "caution": "Some of these results are doubtful; see the notes after them.", "values": {"refractive_index_at_long_wavelengths": 2.1, "electronic_permittivity": 4.41, "refractive_index_at_589_nm": 2.17, "refractive_index_at_589_nm_by_polarisation": {"perpendicular to the ab plane": 2.11, "along b": 2.2, "along a": 2.2}, "birefringence_at_long_wavelengths": 0.071, "birefringence_at_589_nm": 0.086, "abbe_number": null, "onset_of_direct_absorption_at_1_per_μm_eV": 3.01, "onset_above_band_gap_eV": 0.28, "onset_of_direct_absorption_at_10_per_μm_eV": 4.69, "direct_absorption_at_589_nm_per_μm": 0, "efficiency_of_an_ideal_solar_cell_0.5_μm_thick_by_direct_absorption_percent": 3.2}, "structure": {"cell": {"a": 7.557, "b": 4.363, "c": 8.698, "beta": 106.82}, "sites": [["Cs", "1a", 0, 0, 0], ["Cs", "1e", 0.5, 0.5, 0], ["Ce", "1f", 0, 0.5, 0.5], ["Pm", "1g", 0.5, 0, 0.5], ["Se", "2m", 0.2337, 0, 0.6916], ["Se", "2n", 0.2726, 0.5, 0.309]], "relaxed_in": "r²SCAN+rVV10", "starting_structure": "a calculated one from the Alexandria database"}, "ground_state": {"method": "r²SCAN+rVV10", "program": "our DFT code", "energy_above_hull_meV_per_atom": 0, "magnetic_order_without_the_4f_moments_of_Pm": "antiferromagnetic", "kind_of_order_is_decided_in_this_method": false}, "notes_on_the_results": {"notes": ["Every transition is moved up by 1.93 eV, which makes the least direct gap 2.74 eV, as in HSE06. That is also its band gap, to within 0.02 eV.", "The transition across r²SCAN+rVV10's least direct gap is forbidden or nearly so: its Kane energy 2|p|²/m is under 0.01 eV. The first transition at that point whose mean Kane energy is 1 eV or more lies 1.84 eV higher.", "Some polarisation reaches 1 per μm at 2.98 eV, but from 3.40 to 4.52 eV none does, and only at 4.59 eV do they all. The first polarisation lies nearly perpendicular to the bc plane and the last at 8° from c, 75° apart. In between, the strongest absorption falls back to 0.37 per μm, at 3.86 eV.", "Up to 10 eV, the mean ε₂, smoothed by 0.1 eV, has peaks of 6.1 at 5.5 eV and 8.9 at 8.4 eV.", "The mean index rises by 0.0576 from 656 to 486 nm, for an Abbe number of 20.3, which doesn't count, since the crystal absorbs at or near those wavelengths.", "Sunlight (AM1.5G) offers 3.7 mA/cm² above the band gap of 2.73 eV, of which a film 500 nm thick on a mirror, with no reflection at its front, absorbs 1.4. With only the radiative loss of a perfect absorber with that gap, a film's efficiency would be 3.2%. That is as uncertain as the absorption near the edge.", "The shift exceeds the gap that it corrects, so the strength of the absorption near the edge is uncertain. Where that absorption is strong, the index is uncertain too, even at long wavelengths. In a magnet one shift for all transitions is crude, and those within an ion's own shell, which colour many such crystals, are missing. The 4f electrons of Pm are held in the core, so every transition from or to them is missing, and the real crystal can absorb light below these onsets. r²SCAN+rVV10 misplaces the f levels of Ce, so the transitions from or to them are unreliable.", "A weaker band lies below the main absorption, and the onset at 1 per μm may be either's.", "The remaining notes are on the crystal's structure and ground state.", "The magnetic order is undecided, since the lowest states are too close to rank with confidence.", "The gap depends on the order: in r²SCAN+rVV10 and on the same k-points, another state, with a net moment of 1.0 μB per formula unit, has a gap that is 0.05 eV narrower.", "Beside the open 4f shell of trivalent Ce, the gap in r²SCAN+rVV10 usually opens at the 4f levels, and one of this size was typically a third of HSE06's in our tests."]}, "run_times": {"this_property": ["Our DFT code, HSE06 single point with band energies (16 atoms, 16 k-points, bands at 4 k-points, spin-polarised): 8.9 min on 16 vCPUs (AMD EPYC).", "Our DFT code, r²SCAN+rVV10 single point with independent-particle optics, 2 runs (16 atoms, 75 k-points, spin-polarised): 87 s (1 k-point for the optics, 61 empty bands) and 25 min (128 empty bands, k·p interpolation between the k-points) on 16 vCPUs (Intel Xeon).", "Together these used 9.3 vCPU-hours."]}}